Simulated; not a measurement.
{"formula": "Sc8PTe3S3", "space_group": "R-3m", "property": "Bader charges", "method": {"name": "r²SCAN, with Bader's analysis of the density", "program": "our DFT code", "known_error": "In our tests on over 100 crystals, our DFT code's and VASP's mean charges of an element differed by 0.01 e in the median, and by about 0.3 e at most, in perchlorates, where our DFT code's match a calculation with all the electrons."}, "notes": ["Sites are numbered by element in the order of the structure's list, and are given only where an element's atoms differ by 0.05 e or more.", "A Bader charge is not an oxidation state: in a salt it's usually smaller, and in an alloy it also counts how the atoms share the space.", "Our own script averages the atoms' charges, and gives any maximum of the density on a bond between two like atoms of a non-metal or metalloid to those atoms.", "Electrons between the atoms, as in an electride, count as an atom's unless the density has a maximum there.", "The values leave out spin–orbit coupling."], "values": {"mean_charges_e": {"Sc": 1.49, "P": -2.06, "Te": -1.43, "S": -1.86}, "charges_of_unlike_sites_e": {"Sc1": 1.57, "Sc2": 1.46}, "mean_basin_volumes_Å3": {"Sc": 13.6, "P": 27.6, "Te": 37.8, "S": 27.3}}, "structure": {"cell": {"a": 7.645, "c": 19.636}, "sites": [["Sc", "6c", 0, 0, 0.2687], ["Sc", "18h", 0.166, 0.834, 0.0685], ["P", "3a", 0, 0, 0], ["Te", "9d", 0.5, 0, 0.5], ["S", "9e", 0.5, 0, 0]], "relaxed_in": "r²SCAN", "starting_structure": "a calculated one from the Alexandria database"}, "ground_state": {"method": "r²SCAN", "program": "our DFT code", "energy_above_hull_meV_per_atom": 76, "magnetic_order": "none"}, "run_times": {"this_property": ["Our DFT code, r²SCAN single point with Bader charges (15 atoms, 320 k-points): 6 s on 16 vCPUs (AMD EPYC)."]}}